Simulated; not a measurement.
{"formula": "NaTa3O8", "space_group": "Ibam", "property": "phonon spectrum", "method": {"name": "harmonic phonons by finite displacements in r²SCAN", "program": "The DFT code for the forces and phonopy 4.13 for the interpolation, with our own scripts for the force constants and sums", "known_error": "In our tests of r²SCAN on insulators without moments, the highest optical frequency at Γ, without any longitudinal shift, was typically 1.3% from the measured one (91 crystals) and the entropy at 298 K 1.2% (62), with nine in ten within about 6 and 4%, but one soft polar mode was 30% too low."}, "notes": ["The force constants are from frozen waves at 5 distinct wavevectors, on a superlattice that is at least 14 Å across.", "The LO–TO splitting is from Born charges and ε∞ found by perturbation theory with r²SCAN.", "The sums over the modes are given whether or not the crystal survives to each temperature, and leave out anharmonicity and thermal expansion.", "An instability between the calculated wavevectors could be missed, as could a weak one to a uniform strain.", "The Debye temperature is that of a Debye spectrum with the same mean frequency, and can lie far from the usual one, which rests on the sound waves.", "The dispersion's lines are in the reciprocal axes of the conventional cell, and run from Γ up to the wave that doubles the primitive cell. A point with * is interpolated, which is least sure for the lowest branches, and can make a real mode imaginary. At ζ = 0 the longitudinal modes have their shift for that direction.", "Wavevectors q are in the reciprocal axes of the conventional cell. After ≡ comes the shortest equivalent one.", "The values leave out spin–orbit coupling.", "The remaining notes are on the crystal's structure and ground state.", "A real form can lie above another if it is made at high pressure or temperature. DFT can also misrank two forms, as r²SCAN puts rutile above anatase, and hcp Co above bcc.", "In a wide-gap oxide of Ti, V, Nb, Ta, Mo or W, the gap in r²SCAN is typically 0 to 15% below the measured edge of absorption, by our tests."], "caution": "The crystal's structure or ground state is in some doubt; see the notes after the results.", "structure": {"cell": {"a": 7.244, "b": 10.411, "c": 7.024}, "sites": [["Na", "4a", 0, 0, 0.25], ["Ta", "4b", 0.5, 0, 0.25], ["Ta", "8j", 0.2395, 0.2628, 0], ["O", "8j", 0.0112, 0.8272, 0], ["O", "8j", 0.115, 0.4298, 0], ["O", "16k", 0.1947, 0.358, 0.2968]], "relaxed_in": "r²SCAN", "starting_structure": "a measured one from the Crystallography Open Database"}, "values": {"has_imaginary_modes": false, "highest_frequency_cm-1": 900, "optical_frequencies_at_gamma_cm-1": [70, 73, 98, 103, 106, 116, 118, 119, 123, 124, 129, 136, 148, 153, 158, 164, 178, 185, 188, 201, 203, 220, 223, 233, 256, 258, 270, 270, 278, 282, 283, 290, 326, 333, 334, 335, 350, 356, 362, 390, 400, 410, 411, 416, 439, 452, 453, 465, 497, 517, 534, 544, 549, 559, 559, 566, 568, 624, 657, 734, 758, 766, 785, 798, 810, 841, 850, 864, 872], "frequencies_at_zone_boundary_cm-1": {"q = (0, 0, 1) ≡ (0, 1, 0)": [49, 71, 87, 91, 94, 107, 111, 119, 123, 144, 146, 148, 151, 156, 164, 166, 177, 180, 183, 184, 192, 194, 209, 215, 221, 225, 226, 231, 240, 242, 280, 289, 295, 297, 306, 308, 340, 345, 347, 354, 355, 358, 369, 378, 401, 418, 422, 431, 438, 479, 488, 492, 496, 507, 544, 556, 559, 587, 606, 670, 671, 686, 697, 723, 728, 771, 778, 856, 866, 870, 873, 900], "q = (0, 1/2, 1/2)": [53, 53, 65, 65, 107, 107, 118, 118, 122, 122, 141, 141, 150, 150, 159, 159, 163, 163, 181, 181, 188, 188, 211, 211, 226, 226, 237, 237, 263, 263, 285, 285, 297, 297, 304, 304, 321, 321, 333, 333, 353, 353, 385, 385, 399, 399, 444, 444, 457, 457, 466, 466, 542, 542, 555, 555, 580, 580, 619, 619, 685, 685, 692, 692, 781, 781, 792, 792, 871, 871, 882, 882], "q = (1/2, 1/2, 0)": [56, 61, 86, 96, 104, 112, 119, 121, 123, 124, 126, 128, 146, 151, 152, 158, 162, 173, 179, 192, 194, 203, 204, 205, 216, 235, 244, 244, 259, 263, 264, 272, 280, 297, 310, 315, 322, 340, 353, 381, 390, 399, 404, 408, 409, 415, 416, 418, 444, 464, 479, 494, 501, 522, 549, 558, 576, 585, 591, 617, 667, 680, 726, 750, 762, 796, 824, 834, 836, 858, 866, 889], "q = (1/2, 0, 1/2)": [59, 59, 97, 97, 112, 112, 120, 120, 128, 128, 142, 142, 153, 153, 164, 164, 178, 178, 182, 182, 192, 192, 221, 221, 226, 226, 235, 235, 252, 252, 258, 258, 297, 297, 310, 310, 331, 331, 339, 339, 384, 384, 401, 401, 414, 414, 434, 434, 450, 450, 464, 464, 527, 527, 562, 562, 583, 583, 648, 648, 674, 674, 693, 693, 782, 782, 800, 800, 867, 867, 879, 879]}, "dispersion_cm-1": {"(ζ, 0, 0)": {"ζ = 0": [0, 0, 0, 73, 78, 98, 106, 108, 116, 118, 119, 123, 124, 129, 148, 153, 158, 160, 164, 178, 185, 188, 203, 220, 223, 231, 233, 256, 258, 270, 278, 282, 283, 290, 326, 333, 334, 335, 350, 356, 360, 390, 400, 410, 411, 416, 439, 441, 452, 453, 465, 497, 517, 534, 544, 549, 559, 564, 566, 624, 657, 734, 758, 766, 779, 785, 810, 832, 841, 850, 864, 872], "ζ = 1/2*": [56, 80, 92, 98, 109, 110, 112, 121, 126, 130, 130, 132, 134, 146, 151, 158, 163, 171, 181, 194, 194, 205, 209, 213, 217, 233, 236, 248, 250, 255, 264, 269, 298, 312, 314, 320, 320, 320, 339, 376, 386, 400, 406, 406, 410, 420, 421, 423, 439, 464, 482, 500, 504, 512, 547, 554, 578, 581, 595, 617, 653, 728, 729, 744, 753, 765, 823, 841, 846, 858, 868, 887], "ζ = 1": [49, 71, 87, 91, 94, 107, 111, 119, 123, 144, 146, 148, 151, 156, 164, 166, 177, 180, 183, 184, 192, 194, 209, 215, 221, 225, 226, 231, 240, 242, 280, 289, 295, 297, 306, 308, 340, 345, 347, 354, 355, 358, 369, 378, 401, 418, 422, 431, 438, 479, 488, 492, 496, 507, 544, 556, 559, 587, 606, 670, 671, 686, 697, 723, 728, 771, 778, 856, 866, 870, 873, 900]}, "(0, ζ, 0)": {"ζ = 0": [0, 0, 0, 70, 73, 98, 103, 106, 116, 118, 119, 123, 124, 131, 136, 148, 153, 164, 178, 184, 188, 201, 203, 220, 223, 230, 233, 256, 258, 270, 270, 278, 283, 290, 295, 326, 333, 335, 340, 350, 356, 362, 390, 400, 410, 416, 439, 446, 453, 454, 465, 497, 517, 534, 549, 559, 559, 566, 568, 624, 655, 734, 758, 766, 769, 785, 798, 810, 841, 862, 864, 872], "ζ = 1/2*": [45, 46, 72, 95, 101, 101, 106, 106, 114, 123, 124, 131, 142, 147, 153, 155, 167, 173, 182, 183, 191, 197, 207, 207, 210, 225, 240, 240, 261, 267, 277, 285, 290, 295, 296, 305, 313, 335, 348, 349, 354, 379, 384, 399, 409, 414, 424, 431, 448, 468, 486, 497, 506, 509, 553, 558, 560, 574, 591, 629, 661, 731, 739, 740, 743, 769, 779, 843, 857, 864, 868, 888], "ζ = 1": [49, 71, 87, 91, 94, 107, 111, 119, 123, 144, 146, 148, 151, 156, 164, 166, 177, 180, 183, 184, 192, 194, 209, 215, 221, 225, 226, 231, 240, 242, 280, 289, 295, 297, 306, 308, 340, 345, 347, 354, 355, 358, 369, 378, 401, 418, 422, 431, 438, 479, 488, 492, 496, 507, 544, 556, 559, 587, 606, 670, 671, 686, 697, 723, 728, 771, 778, 856, 866, 870, 873, 900]}, "(0, 0, ζ)": {"ζ = 0": [0, 0, 0, 70, 73, 98, 103, 106, 116, 118, 119, 123, 125, 129, 136, 153, 156, 158, 164, 178, 185, 188, 201, 203, 220, 223, 256, 258, 263, 270, 278, 282, 283, 290, 317, 326, 333, 334, 335, 350, 362, 390, 393, 400, 410, 411, 416, 439, 452, 453, 465, 497, 517, 544, 549, 559, 559, 566, 568, 624, 657, 705, 758, 758, 766, 785, 798, 810, 841, 850, 864, 872], "ζ = 1/2*": [39, 48, 69, 69, 106, 109, 112, 121, 122, 128, 138, 142, 152, 155, 157, 161, 162, 165, 177, 177, 193, 193, 204, 209, 219, 232, 234, 255, 264, 270, 279, 279, 280, 298, 300, 302, 317, 337, 338, 347, 348, 362, 379, 381, 387, 428, 433, 442, 452, 453, 457, 477, 512, 550, 558, 562, 567, 593, 618, 622, 673, 685, 712, 716, 731, 751, 812, 833, 857, 860, 879, 893], "ζ = 1": [49, 71, 87, 91, 94, 107, 111, 119, 123, 144, 146, 148, 151, 156, 164, 166, 177, 180, 183, 184, 192, 194, 209, 215, 221, 225, 226, 231, 240, 242, 280, 289, 295, 297, 306, 308, 340, 345, 347, 354, 355, 358, 369, 378, 401, 418, 422, 431, 438, 479, 488, 492, 496, 507, 544, 556, 559, 587, 606, 670, 671, 686, 697, 723, 728, 771, 778, 856, 866, 870, 873, 900]}}, "density_of_states": {"bin_width_cm-1": 50, "percent_of_modes": [1, 5, 13, 11, 9, 8, 8, 6, 7, 4, 3, 6, 2, 3, 3, 3, 3, 5]}, "mean_frequency_cm-1": 375, "mean_frequency_by_element_cm-1": {"Na": 145, "Ta": 183, "O": 475}, "debye_temperature_of_the_mean_frequency_K": 719, "widest_gap_cm-1": 0, "zero_point_energy_meV_per_atom": 69.7, "vibrational_free_energy_meV_per_atom": {"50 K": 70, "100 K": 68, "200 K": 59, "298 K": 42, "600 K": -44, "1000 K": -213}, "vibrational_entropy_J_per_K_mol_atoms": {"50 K": 1.3, "100 K": 5.0, "200 K": 12.8, "298 K": 19.6, "600 K": 34.3, "1000 K": 46.3}, "isochoric_heat_capacity_J_per_K_mol_atoms": {"50 K": 3.0, "100 K": 8.0, "200 K": 14.9, "298 K": 18.6, "600 K": 22.9, "1000 K": 24.1}, "isochoric_specific_heat_at_298_K_J_per_g_K": 0.322, "mean_on_site_force_constant_N_per_m": {"Na": 31, "Ta": 503, "O": 258}, "rms_displacement_along_one_axis_at_298_K_Å": {"Na": 0.135, "Ta": 0.058, "O": 0.078}, "rms_displacement_along_one_axis_at_0_K_Å": {"Na": 0.073, "Ta": 0.027, "O": 0.054}, "rms_displacement_by_axis_at_298_K_Å": {"Na": {"a": 0.156, "b": 0.122, "c": 0.126}, "Ta": {"a": 0.056, "b": 0.06, "c": 0.057}, "O": {"a": 0.077, "b": 0.08, "c": 0.077}}}, "ground_state": {"method": "r²SCAN", "program": "dft", "energy_above_hull_meV_per_atom": 8, "magnetic_order": "none"}, "notes_on_the_results": {"notes": ["The optical frequencies at Γ are without the shift of the longitudinal modes, which takes none above the highest.", "The zone's boundary is listed only where a wave doubles the cell. The softest mode there has 86% of its kinetic energy on Ta and 14% on O. Ta moves furthest.", "The spectrum has no gap wider than 6 cm⁻¹.", "The remaining notes are on the crystal's structure and ground state.", "The crystal lies 8 meV per atom above another structure of this formula, one built by analogy with a form of LiTa₃O₈, in space group C2/c."]}, "run_times": {"this_property": ["r²SCAN single point (24 atoms, 4×4×4 k-mesh): 12 s on 4 vCPUs (AMD EPYC).", "r²SCAN single point, 92 runs: from 9 s (24 atoms, 4×4×4 k-mesh) to 43 s (48 atoms, 32 k-points) on 16 vCPUs, summing to 35 min.", "r²SCAN DFPT permittivity and Born charges with their ground state (24 atoms, 48 k-points, further k-points of its own for the field's response): 20 s on 4 vCPUs (AMD EPYC 9R45).", "phonopy, phonon spectrum and thermal properties from given force constants (24 atoms): 11 s on 4 vCPUs (AMD EPYC).", "phonopy, phonon density of states from given force constants (24 atoms): 6 s on 4 vCPUs (AMD EPYC).", "phonopy, phonon dispersion from given force constants (24 atoms): 2 s on 4 vCPUs (AMD EPYC).", "Together these used 9.3 vCPU-hours."]}}